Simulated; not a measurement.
{"formula": "BaAcF5", "space_group": "C2/c", "property": "relaxed structure and formation energy", "method": {"name": "r²SCAN", "program": "dft", "known_error": "On oxides and halides in our tests, it missed measured formation enthalpies by 0.07 eV per atom and volumes by 1% on average."}, "notes": ["A learned potential took the relaxation's first steps, and DFT finished it. No distortion of lower symmetry was looked for, except any that an order of spins or orbitals brings, so the crystal may be unstable against one.", "The values with spin–orbit coupling rest on a further run, with no atom moved. All the others leave it out.", "The hull is built from a list of measured and predicted phases of these elements, in the same method. Most of those were relaxed by a learned potential and then loosely by DFT, which in a few left the potential's cell as it was.", "A label such as F1 counts that element's sites, in the structure's order.", "The formation energy is relative to bcc Ba, fcc Ac and F₂ molecules.", "Our list of phases has no other structure of this formula, so none was compared.", "Actinium has no stable isotope, so this crystal is radioactive.", "The gap of a halide in r²SCAN is typically 25 to 35% too narrow, by our tests.", "With spin–orbit coupling a gap in r²SCAN is usually too narrow, so it needn't be nearer the real one than the gap without."], "values": {"formation_energy_eV_per_atom": -4.353, "energy_above_hull_meV_per_atom": 55, "cohesive_energy_eV_per_atom": 5.78, "band_gap_eV": 7.45, "gap_is_direct": false, "least_direct_gap_eV": 7.47, "density_g_per_cm3": 6.26, "volume_Å3_per_atom": 17.41, "magnetic_order": "none", "formation_energy_with_spin_orbit_eV_per_atom": -4.351, "band_gap_with_spin_orbit_eV": 7.33, "least_direct_gap_with_spin_orbit_eV": 7.33, "dimensions_of_bonding": 3, "is_polar": false, "nearest_neighbours_Å": {"Ac–F": 2.48, "Ba–F": 2.7}, "neighbours": {"Ba": "10 F (8 at 2.70 to 2.79 and 2 at 3.22 Å)", "Ac": "8 F (2 at 2.48, 4 at 2.50 and 2 at 2.52 Å) [AcF₈ square antiprism]", "F1": "2 Ac at 2.48 Å (135° apart) and 2 Ba at 3.22 Å", "F2": "1 Ac at 2.52 Å and 3 Ba (1 at 2.70, 1 at 2.74 and 1 at 2.79 Å)", "F3": "2 Ac at 2.50 Å (109° apart) and 1 Ba at 2.78 Å"}, "lowest_mixture_of_other_formulas": [{"formula": "AcF3", "space_group": "P6_3cm", "share_of_atoms": 0.571, "formation_energy_eV_per_atom": -4.577, "structure_is_by_analogy": true}, {"formula": "BaF2", "space_group": "Fm-3m", "share_of_atoms": 0.429, "formation_energy_eV_per_atom": -4.183, "structure_is_from": "the Materials Project"}], "energy_above_that_mixture_meV_per_atom": 55}, "structure": {"cell": {"a": 4.582, "b": 17.1, "c": 6.228, "beta": 92.52}, "sites": [["Ba", "4e", 0, 0.1804, 0.25], ["Ac", "4e", 0, 0.4232, 0.25], ["F", "4e", 0, 0.8679, 0.25], ["F", "8f", 0.0081, 0.3085, 0.9958], ["F", "8f", 0.2398, 0.4576, 0.6061]], "relaxed_in": "r²SCAN", "before_relaxation": {"source": "a guess, made by putting other elements into another crystal's structure, and relaxing or resizing it with learned potentials", "space_group": "C2/c", "cell": {"a": 4.572, "b": 17.084, "c": 6.181, "beta": 92.82}, "sites": [["Ba", "4e", 0, 0.1806, 0.25], ["Ac", "4e", 0, 0.4231, 0.25], ["F", "4e", 0, 0.8679, 0.25], ["F", "8f", 0.0086, 0.3089, 0.997], ["F", "8f", 0.2439, 0.4584, 0.607]]}}, "notes_on_the_results": {"notes": ["Through its 10 F, Ba shares faces with 2 Ac, edges with 6 Ba and 3 Ac, and corners with 2 Ba and 2 Ac. Through its 8 F, Ac shares faces with 2 Ba, edges with 3 Ba and 2 Ac, and corners with 2 Ba and 2 Ac.", "The relaxed crystal is itself among the listed phases, one built by analogy with a form of BaYF₅.", "No moments survive from a start with parallel spins.", "The band gap is indirect, from the zone-boundary point k = (0, 1, 0) to Γ. The least direct gap lies at Γ. Here k is in the reciprocal axes of the conventional cell."]}, "run_times": {"relaxation_and_ground_state": ["The learned potential PET-MAD, first guess at the structure, which DFT may not use (14 atoms): 12 s on 4 vCPUs (AMD EPYC).", "r²SCAN single point, 3 runs (14 atoms): from 15 s (36 k-points) to 64 s (162 k-points) on 4 vCPUs (Intel Xeon), summing to 2.3 min.", "r²SCAN relaxation (14 atoms, 40 k-points, 6 steps): 33 s on 16 vCPUs (Intel Xeon).", "r²SCAN single point with band energies (14 atoms, 40 k-points, bands at 103 k-points): 20 s on 16 vCPUs (Intel Xeon).", "r²SCAN single point with band energies (14 atoms, 40 k-points, bands at 19 k-points): 24 s on 4 vCPUs (Intel Xeon).", "r²SCAN+SOC single point with band energies, 2 runs (14 atoms, 36 k-points): 61 s (bands at 12 k-points) and 6.1 min (with a search for the band edges over many further k-points) on 16 vCPUs (Intel Xeon).", "Together these used 2.3 vCPU-hours."]}}